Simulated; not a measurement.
{"formula": "CaAu2Bi", "space_group": "Amm2", "property": "optical response and colour of a metal", "method": {"name": "r²SCAN", "program": "dft", "known_error": "In our tests on 21 metals, its reflectance near 633 nm missed the measured one by 4 percentage points in the median, but by 19 to 28 in copper, TiN and AuAl₂, and in an earlier test by 38 in VN."}, "notes": ["The spectrum is that of independent particles, without local fields or spin–orbit coupling. The free electrons' damping isn't calculated, but taken as 0.1 eV. The transitions between bands are smeared by 0.1 eV, and their lifetimes, which would smooth peaks and dips, are left out.", "A reflectance is a flat surface's at normal incidence, and the colour is that of its mirror reflection in daylight. They and ε are means over polarisations. The film is free-standing and has that mean ε, and the sunlight is AM1.5G. The sphere is far smaller than the wavelength, and a value for a range is a mean over photon energy. The dip is the lowest clear local minimum from 390 to 750 nm, and its place is only rough.", "r²SCAN puts the filled d bands of Au too high, so any transitions from them begin too low, in a true metal by some tenths of an eV.", "The lowest plasmon is taken as the first energy at which ε₁ rises through zero with an ε₂ under 2, or under 5 if that zero is sharp. The strongest peak of energy loss can lie far higher. Over 8 eV ε₁ often grazes zero, so the plasmon can be many eV wide, and another zero could have counted. Its energy hasn't been tested against measurement."], "values": {"unscreened_plasma_energy_of_free_electrons_eV": 5.47, "least_unscreened_plasma_energy_over_polarisations_eV": 4.89, "polarisation_of_plasmon_and_onset": "along a", "lowest_plasmon_eV": 11.16, "interband_onset_eV": null, "reflectance_percent": {"450 nm": 59, "550 nm": 70, "633 nm": 65, "650 nm": 63}, "permittivity_at_633_nm": {"ε1": -8.8, "ε2": 26}, "dip_in_reflectance": {"wavelength_nm": 720, "reflectance_percent": 57}, "interband_ε2": {"0.5 eV": 75, "0.75 eV": 56, "1 eV": 31, "1.25 eV": 20, "1.5 eV": 18, "2 eV": 25, "3 eV": 8.8, "5 eV": 4.9}, "plasmonic_quality_−ε1/ε2_at_633_nm": 0.34, "colour_CIELAB": {"L*": 86, "a*": -4, "b*": 7, "C*": 9}, "sunlight_absorbed_by_an_opaque_piece_percent": 32, "daylight_through_a_10_nm_film_percent": 23, "width_of_hyperbolic_range_eV": 0.0, "absorption_of_a_small_sphere_in_water_um2_per_um3": {"400 to 700 nm": 19, "700 to 1350 nm": 5.5}, "mean_interband_ε2_from_800_to_2500_nm": 37}, "structure": {"cell": {"a": 4.407, "b": 4.085, "c": 10.871}, "sites": [["Ca", "2a", 0, 0, 0], ["Au", "2a", 0, 0, 0.2796], ["Au", "2b", 0.5, 0, 0.4431], ["Bi", "2b", 0.5, 0, 0.7111]], "relaxed_in": "r²SCAN", "starting_structure": "a calculated one from the Open Quantum Materials Database"}, "ground_state": {"method": "r²SCAN", "program": "dft", "energy_above_hull_meV_per_atom": 114, "magnetic_order": "none"}, "notes_on_the_results": {"notes": ["The free electrons' plasma energy is 5.47 eV (6.0 along a, 5.4 along b and 4.9 along c). The plasmon is given for light polarised along a, where the crystal conducts best. With the transitions between bands, the lowest plasmon lies at 11.16 eV, where that polarisation's ε₁ rises through zero and ε₂, with the free electrons' part, is 1.0.", "Up to 8 eV, the mean ε₂ of the transitions between bands has local peaks of 75 at 0.5 eV and 26 at 1.9 eV. For light polarised along a, the ε₂ of the transitions between bands is already over 1 at 0.3 eV, the lowest energy that is looked at, so no onset is given. A clear window, in which it stays under 1 just above the plasmon, is looked for only where the plasmon lies under 5 eV.", "At 633 nm, depending on the polarisation, it reflects 62% along a, 62% along b and 70% along c, a contrast of 8 points.", "The absorption of a small sphere of it in water has no strong, clear peak between 0.5 and 5 eV, but rises to 85 μm² per μm³ by 5 eV. The sphere's plasmon needs ε₁ near −3.5 and a small ε₂.", "From 1.72 eV to 1.91 eV, ε₁ is negative for one polarisation and positive for another. But to count as hyperbolic it has to be larger in size than ε₂ in both, and no such range is 0.05 eV wide. Within that stretch it comes nearest at 1.84 eV, where ε is −4.3 + 21i along a, 3.1 + 23i along b and −13 + 33i along c."]}, "run_times": {"this_property": ["r²SCAN single point with independent-particle optics (4 atoms, 576 k-points, 66 bands, k·p interpolation between the k-points): 1.9 min on 4 vCPUs (Intel Xeon)."]}}